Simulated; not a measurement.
{"series": "Ions by the loss of Me from InMe(NH2)ₙ, in the gas", "what_changes": "the number of NH2 ligands, n", "about": "These values are gathered from the members' own records, and the series may have further members that aren't given here. A pair of members is compared in the methods that have both. The methods disagree on it if two put it in opposite orders, each by more than any stated margin, and it's otherwise too close to tell if one is within that margin. Signs are counted likewise. A percentage is null where the mean size is within the margin. Agreement between methods doesn't show that they're right.", "quantities": [{"quantity": "the threshold at 0 K of dissociative attachment, with the electron on what is lost, in eV", "methods_and_checks": ["A threshold is the least energy that an electron has to bring for the parts at rest, with no barrier or resonance calculated, and a negative one means that the step gives out energy. Single points in PySCF, in a triple-zeta basis with diffuse functions (quadruple zeta for CCSD(T)), on ωB97X-D3(BJ) structures, with a shared spin–orbit shift and, unless the value is vertical, zero-point energy. A member may never have been made. Each ion has the lowest form that any start reached. Other isomers weren't searched for, and may lie lower. Thresholds of attachment aren't checked against measurements."], "members": [{"member": "e⁻ + InMe → In + CH3⁻", "ωB97M-V": 2.17, "PBE0-D3(BJ)": 2.22, "r²SCAN-D4": 2.15, "B2GP-PLYP-D3(BJ)": 2.22, "CCSD(T)": 2.14}, {"member": "e⁻ + InMe(NH2) → In(NH2) + CH3⁻", "ωB97M-V": 0.76, "PBE0-D3(BJ)": 0.89, "r²SCAN-D4": 0.89, "B2GP-PLYP-D3(BJ)": 0.74, "CCSD(T)": 0.68}, {"member": "e⁻ + InMe(NH2)2 → In(NH2)2 + CH3⁻", "ωB97M-V": 2.73, "PBE0-D3(BJ)": 2.69, "r²SCAN-D4": 2.53, "B2GP-PLYP-D3(BJ)": 2.72, "CCSD(T)": 2.7}], "agreement": {"margin": 0.05, "all methods": {"on_each_member's_sign": {"agree": 3, "disagree": 0}, "on_each_pair's_order": {"agree": 3, "disagree": 0}}, "PBE0-D3(BJ) against ωB97M-V": {"on_each_member's_sign": {"agree": 3, "disagree": 0}, "on_each_pair's_order": {"agree": 3, "disagree": 0}, "mean_difference": 0.0467, "mean_absolute_difference_as_percent_of_the_mean_size": 3.9, "mean_absolute_difference_in_changes_between_members_as_percent_of_their_mean_size": 8.6}, "r²SCAN-D4 against ωB97M-V": {"on_each_member's_sign": {"agree": 3, "disagree": 0}, "on_each_pair's_order": {"agree": 3, "disagree": 0}, "mean_difference": -0.03, "mean_absolute_difference_as_percent_of_the_mean_size": 6.2, "mean_absolute_difference_in_changes_between_members_as_percent_of_their_mean_size": 16.8}, "B2GP-PLYP-D3(BJ) against ωB97M-V": {"on_each_member's_sign": {"agree": 3, "disagree": 0}, "on_each_pair's_order": {"agree": 3, "disagree": 0}, "mean_difference": 0.00667, "mean_absolute_difference_as_percent_of_the_mean_size": 1.4, "mean_absolute_difference_in_changes_between_members_as_percent_of_their_mean_size": 3.6}, "CCSD(T) against ωB97M-V": {"on_each_member's_sign": {"agree": 3, "disagree": 0}, "on_each_pair's_order": {"agree": 3, "disagree": 0}, "mean_difference": -0.0467, "mean_absolute_difference_as_percent_of_the_mean_size": 2.5, "mean_absolute_difference_in_changes_between_members_as_percent_of_their_mean_size": 2.5}}}, {"quantity": "the threshold at 0 K of dissociative ionisation, in eV", "methods_and_checks": ["A threshold is the least energy that an electron has to bring for the parts at rest, with no barrier or resonance calculated, and a negative one means that the step gives out energy. Single points in PySCF, in a triple-zeta basis with diffuse functions (quadruple zeta for CCSD(T)), on ωB97X-D3(BJ) structures, with a shared spin–orbit shift and, unless the value is vertical, zero-point energy. A member may never have been made. Each ion has the lowest form that any start reached. Other isomers weren't searched for, and may lie lower. The check that follows covers only the members that are marked as within it. On 16 measured thresholds of dissociative ionisation (of halomethanes, three hydrides and three carbonyls), ωB97M-V is off by a mean of 0.25 eV (2.1%), which passes the limit of 3% that was set beforehand, as do its trends."], "members": [{"member": "e⁻ + InMe → In⁺ + CH3 + 2 e⁻", "ωB97M-V": 7.98, "PBE0-D3(BJ)": 7.97, "r²SCAN-D4": 7.93, "B2GP-PLYP-D3(BJ)": 7.9, "CCSD(T)": 7.95}, {"member": "e⁻ + InMe(NH2) → In(NH2)⁺ + CH3 + 2 e⁻", "ωB97M-V": 8.72, "PBE0-D3(BJ)": 8.63, "r²SCAN-D4": 8.61, "B2GP-PLYP-D3(BJ)": 8.55, "CCSD(T)": 8.66}, {"member": "e⁻ + InMe(NH2)2 → In(NH2)2⁺ + CH3 + 2 e⁻", "ωB97M-V": 9.42, "PBE0-D3(BJ)": 9.28, "r²SCAN-D4": 9.18, "B2GP-PLYP-D3(BJ)": 9.33, "CCSD(T)": 9.44}], "agreement": {"margin": 0.05, "all methods": {"on_each_member's_sign": {"agree": 3, "disagree": 0}, "on_each_pair's_order": {"agree": 3, "disagree": 0}}, "PBE0-D3(BJ) against ωB97M-V": {"on_each_member's_sign": {"agree": 3, "disagree": 0}, "on_each_pair's_order": {"agree": 3, "disagree": 0}, "mean_difference": -0.08, "mean_absolute_difference_as_percent_of_the_mean_size": 0.9, "mean_absolute_difference_in_changes_between_members_as_percent_of_their_mean_size": 9.0}, "r²SCAN-D4 against ωB97M-V": {"on_each_member's_sign": {"agree": 3, "disagree": 0}, "on_each_pair's_order": {"agree": 3, "disagree": 0}, "mean_difference": -0.133, "mean_absolute_difference_as_percent_of_the_mean_size": 1.5, "mean_absolute_difference_in_changes_between_members_as_percent_of_their_mean_size": 13.2}, "B2GP-PLYP-D3(BJ) against ωB97M-V": {"on_each_member's_sign": {"agree": 3, "disagree": 0}, "on_each_pair's_order": {"agree": 3, "disagree": 0}, "mean_difference": -0.113, "mean_absolute_difference_as_percent_of_the_mean_size": 1.3, "mean_absolute_difference_in_changes_between_members_as_percent_of_their_mean_size": 6.2}, "CCSD(T) against ωB97M-V": {"on_each_member's_sign": {"agree": 3, "disagree": 0}, "on_each_pair's_order": {"agree": 3, "disagree": 0}, "mean_difference": -0.0233, "mean_absolute_difference_as_percent_of_the_mean_size": 0.4, "mean_absolute_difference_in_changes_between_members_as_percent_of_their_mean_size": 5.6}}}, {"quantity": "the threshold at 0 K of dissociative attachment, with the electron on what remains, in eV", "methods_and_checks": ["A threshold is the least energy that an electron has to bring for the parts at rest, with no barrier or resonance calculated, and a negative one means that the step gives out energy. Single points in PySCF, in a triple-zeta basis with diffuse functions (quadruple zeta for CCSD(T)), on ωB97X-D3(BJ) structures, with a shared spin–orbit shift and, unless the value is vertical, zero-point energy. A member may never have been made. Each ion has the lowest form that any start reached. Other isomers weren't searched for, and may lie lower. Thresholds of attachment aren't checked against measurements."], "members": [{"member": "e⁻ + InMe → In⁻ + CH3", "note": "One determinant may give only part of the spin–orbit lowering of the free In⁻, so thresholds that produce it may be too high.", "ωB97M-V": 1.98, "PBE0-D3(BJ)": 1.77, "r²SCAN-D4": 1.57, "B2GP-PLYP-D3(BJ)": 1.94, "CCSD(T)": 1.9}, {"member": "e⁻ + InMe(NH2)2 → In(NH2)2⁻ + CH3", "ωB97M-V": 0.98, "PBE0-D3(BJ)": 0.92, "r²SCAN-D4": 0.7, "B2GP-PLYP-D3(BJ)": 0.85, "CCSD(T)": 0.88}], "agreement": {"margin": 0.05, "all methods": {"on_each_member's_sign": {"agree": 2, "disagree": 0}, "on_each_pair's_order": {"agree": 1, "disagree": 0}}, "PBE0-D3(BJ) against ωB97M-V": {"on_each_member's_sign": {"agree": 2, "disagree": 0}, "on_each_pair's_order": {"agree": 1, "disagree": 0}, "mean_difference": -0.135, "mean_absolute_difference_as_percent_of_the_mean_size": 9.1, "mean_absolute_difference_in_changes_between_members_as_percent_of_their_mean_size": 15.0}, "r²SCAN-D4 against ωB97M-V": {"on_each_member's_sign": {"agree": 2, "disagree": 0}, "on_each_pair's_order": {"agree": 1, "disagree": 0}, "mean_difference": -0.345, "mean_absolute_difference_as_percent_of_the_mean_size": 23.3, "mean_absolute_difference_in_changes_between_members_as_percent_of_their_mean_size": 13.0}, "B2GP-PLYP-D3(BJ) against ωB97M-V": {"on_each_member's_sign": {"agree": 2, "disagree": 0}, "on_each_pair's_order": {"agree": 1, "disagree": 0}, "mean_difference": -0.085, "mean_absolute_difference_as_percent_of_the_mean_size": 5.7, "mean_absolute_difference_in_changes_between_members_as_percent_of_their_mean_size": 9.0}, "CCSD(T) against ωB97M-V": {"on_each_member's_sign": {"agree": 2, "disagree": 0}, "on_each_pair's_order": {"agree": 1, "disagree": 0}, "mean_difference": -0.09, "mean_absolute_difference_as_percent_of_the_mean_size": 6.1, "mean_absolute_difference_in_changes_between_members_as_percent_of_their_mean_size": 2.0}}}]}